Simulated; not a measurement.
{"formula": "Ca5SiO4(PO4)2", "space_group": "P2_12_12_1", "property": "effective masses", "method": {"name": "r²SCAN without spin–orbit coupling or phonons, as the bare bands' conductivity masses, averaged over each edge's carriers at 300 K", "program": "The DFT code and BoltzTraP2 26.3.1", "known_error": "We have no test on bands as narrow as its holes', whose masses depend strongly on the functional, and whose real carriers often hop as small polarons, while in our tests the electrons' masses of 12 semiconductors were 8% off HSE06's."}, "notes": ["A carrier's mass is the harmonic mean over directions.", "The distance to the next band is the least at one k-point, among the states within 0.1 eV of the edge.", "A density-of-states mass gives the effective density of states at 300 K, and can lie under the conductivity mass where a band isn't parabolic.", "Values are capped at 50 mₑ. A heavier mass is only rough, and the interpolation's noise can make it far too light.", "Coordinates of k are in the reciprocal axes of the conventional cell.", "The remaining notes are on the crystal's structure and ground state.", "The gap in r²SCAN is typically 20 to 30% too narrow, by our tests."], "structure": {"cell": {"a": 6.734, "b": 10.074, "c": 15.39}, "sites": [["Ca", "4a", 0.0766, 0.1615, 0.3579], ["Ca", "4a", 0.0861, 0.1675, 0.6456], ["Ca", "4a", 0.1164, 0.5686, 0.3394], ["Ca", "4a", 0.1191, 0.5604, 0.6551], ["Ca", "4a", 0.2083, 0.1869, 0.9977], ["Si", "4a", 0.1008, 0.868, 0.3229], ["P", "4a", 0.1023, 0.8688, 0.678], ["P", "4a", 0.2197, 0.5784, 0.9966], ["O", "4a", 0.0083, 0.0807, 0.5034], ["O", "4a", 0.024, 0.7723, 0.4022], ["O", "4a", 0.0292, 0.7796, 0.6028], ["O", "4a", 0.0581, 0.4697, 0.7942], ["O", "4a", 0.0667, 0.476, 0.2057], ["O", "4a", 0.1567, 0.7764, 0.7542], ["O", "4a", 0.1583, 0.7695, 0.2423], ["O", "4a", 0.1902, 0.5634, 0.4986], ["O", "4a", 0.2089, 0.3517, 0.5803], ["O", "4a", 0.2088, 0.3549, 0.4121], ["O", "4a", 0.2157, 0.0447, 0.8636], ["O", "4a", 0.2243, 0.047, 0.1425]], "relaxed_in": "r²SCAN", "starting_structure": "a calculated one from the Materials Project"}, "values": {"electron_mass_mₑ": 0.59, "electron_masses_by_direction_mₑ": {"along b": 0.57, "along a": 0.57, "along c": 0.62}, "electron_density_of_states_mass_mₑ": 0.58, "effective_density_of_conduction_states_at_300_K_per_cm3": 1.1e+19, "conduction_bottom_at": "Γ", "distance_to_the_next_conduction_band_eV": 0.36, "hole_mass_mₑ": 37, "hole_masses_by_direction_mₑ": {"along b": 25, "along a": 31, "along c": "over 50"}, "hole_density_of_states_mass_mₑ": 18, "effective_density_of_valence_states_at_300_K_per_cm3": 1.9e+21, "valence_top_at": "zone-boundary point k = (0, 0.5, 0)", "distance_to_the_next_valence_band_eV": 0.0}, "ground_state": {"method": "r²SCAN", "program": "dft", "energy_above_hull_meV_per_atom": 0, "magnetic_order": "none"}, "notes_on_the_results": {"notes": ["Holes, whose edge lies at the zone-boundary point k = (0, 0.5, 0): 25.2 mₑ along b, 31.4 along a and 100 along c, with a harmonic mean of 36.9. Their density-of-states mass, with all bands and valleys, is 18.2 mₑ. Two bands meet at the edge, to within 5 meV."]}, "run_times": {"this_property": ["r²SCAN single point with band energies, 6 runs (80 atoms, 12 k-points): from 61 s (bands at 16 k-points) to 19 min (bands at 320 k-points) on 16 vCPUs (Intel Xeon), summing to 49 min.", "BoltzTraP2, band interpolation and Boltzmann transport (80 atoms, 14 bands, 224 irreducible k-points): 4 s on 4 vCPUs (AMD EPYC).", "Together these used 13 vCPU-hours."]}}